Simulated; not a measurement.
{"formula": "Ba2PrRuO6", "space_group": "Fm-3m", "property": "band gap", "method": {"name": "HSE06, without phonons or spin–orbit coupling", "program": "our DFT code", "known_error": "In our one test on a magnet of a 4d or 5d metal HSE06's gap was about 2 eV wider than the measured one, and in 44 magnetic insulators of 3d metals it missed by 0.7 eV on average."}, "notes": ["Whether the gap is direct is judged in the zone of the magnetic cell, which is twice as large as the crystal's primitive cell and folds its bands.", "Real 4f levels can lie within the gap, and absorb light below it.", "The remaining notes are on the crystal's structure and ground state.", "Pr is calculated as trivalent, with its 4f electrons held in the core, so their moment and levels are left out. Its PAW file is pslibrary's, regenerated with an added f projector that was set by agreement with VASP.", "Pr's filled 4f level can really lie above the anions' bands, and narrow the gap greatly. Pr₂O₃'s measured optical gap is 3.9 eV (quoted by Boust et al., arXiv:2110.00400), while in our test HSE06 gave 5.3 with Pr's 4f shell frozen.", "r²SCAN can choose the wrong magnetic order, or give one to a crystal that really has none."], "caution": "The crystal's structure or ground state is in some doubt; see the notes after the results.", "structure": {"cell": {"a": 8.554}, "sites": [["Ba", "8c", 0.25, 0.25, 0.25], ["Pr", "4a", 0, 0, 0], ["Ru", "4b", 0.5, 0.5, 0.5], ["O", "24e", 0.2719, 0, 0]], "relaxed_in": "r²SCAN", "starting_structure": "a calculated one from the Materials Project"}, "values": {"band_gap_eV": 2.26, "gap_type": "indirect", "least_direct_gap_eV": 2.43}, "ground_state": {"method": "r²SCAN", "program": "our DFT code", "energy_above_hull_meV_per_atom": 0, "band_gap_eV": 1.0, "magnetic_order_without_4f_moments": "antiferromagnetic"}, "notes_on_the_results": {"notes": ["The remaining notes are on the crystal's structure and ground state.", "The ground state leaves out spin–orbit coupling, which is strong on Ru, and can change or remove the moments, and with them the order and any gap."]}, "run_times": {"this_property": ["Our DFT code, HSE06 single point with band energies (20 atoms, 32 k-points, bands at 2 k-points, spin-polarised): 2.9 min on 16 vCPUs (AMD EPYC)."]}}